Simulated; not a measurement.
{"fragment": "CH2N", "formula": "CH2N", "face": "Mo₅Si₃(110)", "about": "Part of a network of reactions for the thermal atomic layer deposition of Mo5Si3 on itself. The slab was cut from the crystal at rev-vdW-DF2's lattice (a = 9.661, c = 4.905 Å), and is 6.8 Å thick, with its lowest 39% of atoms held and Si outermost. In rev-vdW-DF2 it had the lowest surface energy of 18 endings of 3 low-index faces that aren't polar, each in its smallest cell, at chemical potentials midway between those of the film's equilibria with its two neighbouring solids. In rev-vdW-DF2's tests of this slab with Cl, CO and an adatom, a finer k-mesh than the energies' moved an energy of adsorption by up to 0.01 eV (0.7%), a wider cell (where the site was the same) by 0.010 eV (0.5%), and more held layers by 0.11 eV (5.8%), where the percentages are of those energies' mean size.", "method": "Plane-wave PAW DFT. rev-vdW-DF2 made the structures and vibrations, from starts that learned potentials proposed, and r²SCAN+rVV10, optB88-vdW and RPBE are single points on those structures. optB88-vdW is close kin to rev-vdW-DF2, so their agreement shows little, and RPBE has no dispersion, so it binds large fragments too weakly. A star marks what is adsorbed. Each fragment is alone in its cell on a clean face, where a film that grows is crowded and rough. Energies are electronic, with no zero-point energy unless they say so. The slab is Mo30Si24, with its lowest 21 atoms held, in a cell of 1.01 nm² by 22.5 Å, with a dipole correction. Its k-mesh is 2×2 shifted for structures and 3×3 for energies, which are extrapolated from a Gaussian smearing of 0.2 eV. Each energy had a search for lower electronic states. rev-vdW-DF2's also tested for a magnet, and the other methods have spin only where it found one. Free molecules and solids were relaxed in rev-vdW-DF2 too, in cells and meshes of their own, and each method has one cutoff for them and the slab. Atoms count as bonded within 1.22 times the sum of their covalent radii plus 0.1 Å, and hollows of different stacking aren't told apart. Wavenumbers are with the slab held still, so by the reduced mass the stretch of a bond to one of its atoms is too low, by up to about half where that atom is much the lighter.", "search": "The learned potential PET-MAD relaxed 40 starts, which were made by docking it at random sites. It then tried 16 changes to the lowest. Another learned potential relaxed 96 more starts. DFT relaxed 4 of the proposed structures.", "known_errors": ["Against 9 binding energies of H, O and small molecules on Ru, Rh and Ir, derived from measurements, the mean absolute error was 0.33 eV (29% of the mean size) in rev-vdW-DF2, 0.49 (43%) in r²SCAN+rVV10, 0.33 (29%) in optB88-vdW and 0.29 (25%) in RPBE. In rev-vdW-DF2, all of them were too strong. RPBE's error is mostly that of NH₃ and two alkanes, which it binds too weakly or not at all. In rev-vdW-DF2, 7 differences between them of over 0.2 eV (0.61 on average) were 25% off, and 100% had the right sign. So rev-vdW-DF2 missed our pass mark (0.2 eV and 25%, with differences under 50% off and 85% right in sign). Trends between faces are barely tested. No measured case had a halogen, a precursor or a large ligand, or was on Mo or a compound.", "A random 75 early fragments were searched again, about three times as hard and from another seed. In rev-vdW-DF2 that found a state over 0.1 eV lower (3% of a mean formation energy) in 6 of them, by at most 0.8 eV. The larger ones among them had had about 50 to 65 starts on PET-MAD, where later ones have 112."], "first_starts_that_became_something_else_on_PET-MAD": {"HCN* + H*": 1}, "formation_energy_eV": {"reaction": "CH4(g) + NH3(g) → CH2N* + 2.5 H2(g)", "rev-vdW-DF2": 0.6, "r²SCAN+rVV10": 0.8, "optB88-vdW": 0.56, "RPBE": 1.47, "range": "0.91 eV, 106% of their mean size (0.24 eV without RPBE)", "signs": "agree"}, "in_rev-vdW-DF2": {"bonded": "C to 1 Mo; N to 2 Mo and 1 Si", "bonds_to_the_slab_Å": {"C1–Mo(s)": [2.27], "N4–Si(s)": [1.82], "N4–Mo(s)": [2.09, 2.18]}, "own_bonds_Å": {"C1–H2": 1.09, "C1–H3": 1.1, "C1–N4": 1.38}, "bader_charge_e": -1.23, "bader_charges_e": {"C1": 0.24, "H2": 0.05, "H3": 0.03, "N4": -1.55}, "work_function_eV": {"clean": 4.92, "with_it": 4.66}, "d_band_centre_of_the_bonded_atoms_when_clean_eV": -0.32, "largest_move_of_a_slab_atom_Å": 0.21, "wavenumbers_cm-1": "183 300 407 444 488 670 890 1112 1207 1434 2980 3071", "poses_and_their_eV_above_it_on_the_structures_mesh": [["C to 1 Mo; N to 2 Mo and 1 Si", 0.0], ["N to 2 Mo", 0.1], ["C to 1 Si; N to 2 Mo", 0.16], ["C to 1 Mo; N to 2 Mo", 0.49]], "structure_Å": "C1 0.00 0.00 1.21; H2 -0.89 0.26 1.79; H3 0.93 -0.04 1.78; N4 -0.17 -0.93 0.20; Mo(s) 0.08 0.97 -0.83; Si(s) 1.00 -1.85 -0.85; Mo(s) -1.88 -1.17 -0.98"}, "run_times": ["a search for a fragment's poses with the learned potential PET-MAD (58 atoms): 194 s on 16 vCPUs (Intel Xeon).", "relaxations with a learned potential, and not DFT (58 atoms): 10 s on one shared H100.", "rev-vdW-DF2 relaxation of a slab, 5 runs (54 to 58 atoms): 20 to 89 s each on 16 vCPUs (AMD EPYC, Intel Xeon).", "rev-vdW-DF2 single point on a slab, with a search for lower electronic states, 3 runs (54 to 58 atoms): 14 to 272 s each on 16 vCPUs (AMD EPYC, Intel Xeon).", "r²SCAN+rVV10 single point on a slab, with a search for lower electronic states, 2 runs (54 to 58 atoms): 105 to 113 s each on 16 vCPUs (AMD EPYC, Intel Xeon).", "optB88-vdW single point on a slab, with a search for lower electronic states, 2 runs (54 to 58 atoms): 19 to 41 s each on 16 vCPUs (AMD EPYC, Intel Xeon).", "RPBE single point on a slab, with a search for lower electronic states, 2 runs (54 to 58 atoms): 16 to 34 s each on 16 vCPUs (AMD EPYC).", "rev-vdW-DF2 force constants of an adsorbate by finite differences in the DFT code (58 atoms): 1,154 s on 16 vCPUs (Intel Xeon)."]}